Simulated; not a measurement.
{"what": "Modifying a surface, as before an etch: added O, on bare HfN(100)", "coverage": "16 O atoms in the cell, which is 19.6 per nm², or 2 for each (1×1) cell of the unreconstructed face", "series": "The coverage changes, through 1, 2, 4, 6, 8, 12, 16 and 24 in the cell.", "method": "Plane-wave PAW DFT in our DFT code, with a smooth cutoff centred on 570 eV, a shifted 4×4 mesh, a dipole correction, and Gaussian smearing of 0.2 eV, extrapolated to zero. Slabs and gases were relaxed in r²SCAN+rVV10. RPBE and rev-vdW-DF2 are single points on the r²SCAN+rVV10 structures and lattice, and of those only rev-vdW-DF2 has dispersion. The cell keeps the untreated lattice, so a modified layer can be strained. Energies have no zero-point, thermal or spin–orbit terms, and none is a barrier. Each slab's energy had a search for lower electronic states, spin-polarised ones included. Each gas is the lowest of a few shapes, in each functional's own lowest spin, which needn't be the measured ground state.", "starting_surface": "Hf₃₂N₃₂, over 81.5 Å². The slab was cut from the bulk crystal, with 4 atomic layers. The lowest 2 are held at the bulk's places.", "search": "Basin hopping with short anneals, on the learned potentials PET-MAD-XS and PET-MAD-S (1.6), which have no spin, tried 20,305 structures, with the added atoms on the surface, in its bonds and beneath it. From the lowest, 200 more were tried on another learned potential. The lowest structures on like materials and with other added elements were also tried here, first on a learned potential. The structure shown was missed by this coverage's own search, and made from the lowest on a material with other elements of the same groups. The surface's own atoms could move, but none was added or lost. A structure didn't count if a molecule had come off, if two like added atoms had bonded, if one lay among the held atoms, or if it stood over 6 Å above the starting top. DFT calculated 21 of them and relaxed 8, with PET-MAD-S choosing the optimiser's steps. DFT ranked them without spin, apart from the few that had a search for lower states, and then tried 18 of the others again with spin. The lowest in this cell needn't be the real surface's form, nor one that it can reach.", "known_errors": "This surface's values haven't been checked against measurements. On elemental metals, r²SCAN+rVV10 overbound 14 measured adatoms by a mean 12% of their bonds (0.41 eV), and RPBE erred by 5%. Against nine measured enthalpies of reactions among main-group gases, the bare electronic energies were off by a mean 2% (0.16 eV) in r²SCAN+rVV10, 8% in RPBE, 5% in rev-vdW-DF2 and 2% in HSE06. Against four of tungsten's fluorides, which also lack spin–orbit coupling, r²SCAN+rVV10 overbound by a mean 7% (0.9 eV). Removal energies haven't been checked against measurements, and aren't etch rates. They can jump by several eV between coverages, with how well the hole heals. Of about 1,600 whose remaining atoms another calculation also reached, a fifth were over 10% lower with the rest in its lowest known form. RPBE's removal energies can be far below the others'. In one test each on Si, TiN and HfO₂, relaxing the slabs in RPBE at its own volume raised them by 1, 5 and 19% (up to 0.65 eV), which closed under a fifth of that difference. A second search, twice as hard and from another seed, ended over 0.05 eV a cell above or below the first in 3 of 78 plain overlayers, and in 33 of 76 rebuilt layers. Those 33 differed by a median 3% of the mean reaction energy (0.04 eV), and four by over 10%. On the same structures and one k-point, VASP differed from our DFT code by a mean 0.7% in both 173 reaction energies (0.01 eV) and 100 removal energies (0.03 eV). Lower structures can still have been missed. A rebuilt layer's shift of levels depends on the structure that its search ended in, which all the methods share. In 76 such layers a second search moved it by a mean 22% (0.24 eV) in r²SCAN+rVV10, and by up to 2 eV, with a change of sign. It moved 78 plain overlayers' shifts by a mean 4%, and seven of those by 0.05 to 0.5 eV.", "doubts": ["Some of these results are doubtful; see the notes after them."], "lowest_structure_in_r²SCAN+rVV10": "Back bonds broken in the cell: 47. Added atoms that lie beneath a neighbour: 5. Atoms other than H, N, O, S and halogens that lie over 1.2 Å from the starting places that they best match: 11 Hf (up to 3.8 Å; 7 lifted by over 1.5 Å, and at most 3.7). With so many moved, another matching of the atoms could give far fewer broken and new bonds. New bonds among the surface's own atoms: 7 Hf–N and 3 N–N. Formed, and still on the surface: 1 N₃.", "reaction_energies_eV (negative is downhill)": [{"reaction": "1/2 O₂(g) → O(surface)", "mean_from_the_starting_surface": {"r²SCAN+rVV10": -4.03, "RPBE": -3.34, "rev-vdW-DF2": -3.71}, "methods_on_its_sign": "they agree", "mean_from_12_to_16_in_the_cell": {"r²SCAN+rVV10": -2.85, "RPBE": -2.28, "rev-vdW-DF2": -2.76}}, {"reaction": "O(g) → O(surface)", "mean_from_the_starting_surface": {"r²SCAN+rVV10": -6.86, "RPBE": -6.24, "rev-vdW-DF2": -6.79}, "methods_on_its_sign": "they agree"}, {"reaction": "H₂O(g) → O(surface) + H₂(g)", "mean_from_the_starting_surface": {"r²SCAN+rVV10": -1.54, "RPBE": -0.98, "rev-vdW-DF2": -1.28}, "methods_on_its_sign": "they agree"}], "taking_off_an_atom": {"about": "The energy to take one atom of the surface into the gas, alone or with ligands from within 5 Å. PET-MAD-S ranked up to 12 unlike atoms that have enough within that reach, mostly with only their own and the nearest others, and DFT relaxed what the easiest of those left behind. That had no further search, so each value is an upper bound on its reaction's energy in this cell. A lone atom was taken from a modified site. Bonds and moves are net changes, since a like atom can drop into the hole. Only these products were tried.", "from_this_surface": [{"leaves_as": "Hf(g)", "its_unpaired_electrons_in_r²SCAN+rVV10": 2, "energy_eV": {"r²SCAN+rVV10": 13.46, "RPBE": 10.97, "rev-vdW-DF2": 12.66}, "methods_on_the_sign": "they agree", "bonds_cut": {"Hf–N": 4, "Hf–O": 3}, "net_bonds_gained_by_the_rest": {"Hf–O": 1, "N–N": 1, "Hf–N": -1}, "atoms_tried": 9, "largest_move_of_the_rest_Å": 2.65}, {"leaves_as": "HfO₂(g)", "its_unpaired_electrons_in_r²SCAN+rVV10": 0, "energy_eV": {"r²SCAN+rVV10": 10.57, "RPBE": 7.48, "rev-vdW-DF2": 9.52}, "methods_on_the_sign": "they agree", "bonds_cut": {"Hf–N": 1, "Hf–O": 8}, "net_bonds_gained_by_the_rest": {"Hf–N": 1}, "its_ligands": "It had 2 of its 2 ligands, but by the net change it left 1 of those behind, and took 1 from other atoms.", "atoms_tried": 9, "largest_move_of_the_rest_Å": 1.15}, {"leaves_as": "NO(g)", "its_unpaired_electrons_in_r²SCAN+rVV10": 1, "energy_eV": {"r²SCAN+rVV10": 3.82, "RPBE": 2.11, "rev-vdW-DF2": 3.54}, "methods_on_the_sign": "they agree", "bonds_cut": {"Hf–N": 2, "N–N": 1, "Hf–O": 3}, "net_bonds_gained_by_the_rest": {"Hf–N": 1, "Hf–O": -1}, "its_ligands": "It had none of its 1 ligand, and took 1 from other atoms.", "atoms_tried": 6, "largest_move_of_the_rest_Å": 0.91}], "from_the_starting_surface": [{"leaves_as": "Hf(g)", "its_unpaired_electrons_in_r²SCAN+rVV10": 2, "energy_eV": {"r²SCAN+rVV10": 8.68, "RPBE": 7.59, "rev-vdW-DF2": 8.72}, "methods_on_the_sign": "they agree", "bonds_cut": {"Hf–N": 5}, "atoms_tried": 1, "largest_move_of_the_rest_Å": 0.16}]}, "the_modified_layer": {"about": "All in r²SCAN+rVV10, as means over each group. For the surface's own atoms, two numbers are the values before and after the modification. Bonds are judged by distance. A back bond joins two of the starting surface's atoms, other than H and terminal groups, and counts as broken once it's 25% longer or another atom has gone into it. ICOHP (more negative for a stronger covalent bond, and not a bond energy) and the bond order ICOBI come from our DFT code's own, still provisional projection, and compare only between bonds of the same elements. Bader's charges are left out where their basins are in doubt. Löwdin's depend on the projection, and show only trends.", "added_atoms": [{"atoms": "9 O, bonded to 3 Hf", "height_over_those_Å": 0.51, "Bader_charge_e": -1.34, "Löwdin_charge_e": -0.69, "O–Hf": {"length_Å": 2.087, "range_Å": [1.99, 2.23], "ICOHP_eV": -5.05, "ICOBI": 0.61}}, {"atoms": "3 O, bonded to 3 Hf, with at least one of those over 0.6 Å above it", "height_over_those_Å": -0.09, "Bader_charge_e": -1.33, "Löwdin_charge_e": -0.69, "O–Hf": {"length_Å": 2.115, "range_Å": [1.98, 2.34], "ICOHP_eV": -4.82, "ICOBI": 0.58}}, {"atoms": "2 O, bonded to 4 Hf, with at least one of those over 0.6 Å above it", "height_over_those_Å": -0.09, "Bader_charge_e": -1.39, "Löwdin_charge_e": -0.72, "O–Hf": {"length_Å": 2.227, "range_Å": [2.08, 2.41], "ICOHP_eV": -3.65, "ICOBI": 0.44}}, {"atoms": "1 O, bonded to 2 Hf", "height_over_those_Å": 1.22, "Bader_charge_e": -1.23, "Löwdin_charge_e": -0.62, "O–Hf": {"length_Å": 1.948, "range_Å": [1.92, 1.98], "ICOHP_eV": -7.22, "ICOBI": 0.97}}, {"atoms": "1 O, bonded to 4 Hf", "height_over_those_Å": 0.38, "Bader_charge_e": -1.37, "Löwdin_charge_e": -0.68, "O–Hf": {"length_Å": 2.141, "ICOHP_eV": -4.06, "ICOBI": 0.45}}], "lowest_and_highest_added_atom_over_the_starting_top_Å": [-0.3, 3.41], "mean_distance_to_the_nearest_like_added_atom_Å": {"O": 2.56}, "the_surface's_atoms": [{"atoms": "2 Hf, bonded to 1 O of the added atoms", "rise_Å": 0.31, "Bader_charge_e": [1.95, 2.45], "change_of_Löwdin_charge_e": 0.47, "back_bonds_an_atom": {"before": 6.0, "kept": 5.0, "broken": 1.0, "new": {"N": 0.5}}, "kept_back_bonds": {"to": "N", "length_Å": [2.257, 2.283], "ICOHP_eV": [-3.53, -3.85], "ICOBI": [0.435, 0.506]}}, {"atoms": "2 Hf, bonded to 2 O of the added atoms", "rise_Å": 0.96, "Bader_charge_e": [1.95, 2.54], "change_of_Löwdin_charge_e": 0.58, "back_bonds_an_atom": {"before": 6.0, "kept": 4.0, "broken": 2.0, "new": {"N": 0.5}}, "kept_back_bonds": {"to": "N", "length_Å": [2.274, 2.257], "ICOHP_eV": [-3.44, -3.94], "ICOBI": [0.431, 0.515]}}, {"atoms": "1 Hf, bonded to 3 O of the added atoms", "rise_Å": -0.11, "Bader_charge_e": [2.04, 2.48], "change_of_Löwdin_charge_e": 0.36, "back_bonds_an_atom": {"before": 5.0, "kept": 4.0, "broken": 1.0}, "kept_back_bonds": {"to": "N", "length_Å": [2.232, 2.206], "ICOHP_eV": [-4.1, -4.41], "ICOBI": [0.591, 0.588]}}, {"atoms": "1 lifted Hf, bonded to 4 O of the added atoms", "rise_Å": 3.74, "Bader_charge_e": [1.95, 2.57], "change_of_Löwdin_charge_e": 0.66, "back_bonds_an_atom": {"before": 6.0, "kept": 1.0, "broken": 5.0}, "kept_back_bonds": {"to": "N", "length_Å": [2.327, 2.066], "ICOHP_eV": [-3.12, -5.76], "ICOBI": [0.421, 0.798]}}, {"atoms": "1 Hf, bonded to 5 O of the added atoms", "rise_Å": 1.39, "Bader_charge_e": [2.04, 2.63], "change_of_Löwdin_charge_e": 0.54, "back_bonds_an_atom": {"before": 5.0, "kept": 1.0, "broken": 4.0}, "kept_back_bonds": {"to": "N", "length_Å": [2.265, 2.081], "ICOHP_eV": [-3.98, -5.47], "ICOBI": [0.562, 0.71]}}, {"atoms": "4 lifted Hf, bonded to 5 O of the added atoms", "rise_Å": 2.27, "Bader_charge_e": [2.04, 2.59], "change_of_Löwdin_charge_e": 0.52, "back_bonds_an_atom": {"before": 5.0, "kept": 1.2, "broken": 3.8}, "kept_back_bonds": {"to": "N", "length_Å": [2.263, 2.118], "ICOHP_eV": [-3.99, -4.87], "ICOBI": [0.563, 0.714]}}, {"atoms": "2 lifted Hf, bonded to 6 O of the added atoms", "rise_Å": 1.81, "Bader_charge_e": [2.04, 2.68], "change_of_Löwdin_charge_e": 0.6, "back_bonds_an_atom": {"before": 5.0, "kept": 0.0, "broken": 5.0}}], "broken_back_bonds_in_the_cell": 47}, "levels_eV": {"work_function_before_and_after": {"r²SCAN+rVV10": [2.45, 4.88], "RPBE": [2.22, 4.6], "rev-vdW-DF2": [2.84, 5.05]}, "its_change": {"r²SCAN+rVV10": 2.43, "RPBE": 2.38, "rev-vdW-DF2": 2.21}}, "other_structures": {"others_that_r²SCAN+rVV10_relaxed_to_within_0.01_to_0.2_eV_a_cell": 0, "some_with_other_sites_or_bonds (which needn't be the next lowest)": [{"r²SCAN+rVV10_energy_above_this_one_eV_a_cell": 2.14, "added_atoms": "6 O bonded to 3 Hf; 5 O bonded to 3 Hf, with at least one of those over 0.6 Å above it; 3 O bonded to 2 Hf; 1 O bonded to 4 Hf; 1 O bonded to 4 Hf, with at least one of those over 0.6 Å above it. Broken bonds of the surface's own: 55. New ones: 8."}, {"r²SCAN+rVV10_energy_above_this_one_eV_a_cell": 2.47, "added_atoms": "8 O bonded to 4 Hf, with at least one of those over 0.6 Å above it; 4 O bonded to 2 Hf; 4 O bonded to 3 Hf. Broken bonds of the surface's own: 40. New ones: 8."}]}, "structure": {"about": "Relaxed in r²SCAN+rVV10, in Cartesian Å, and without its 32 deepest atoms.", "cell": [[9.03, 0.0, 0.0], [0.0, 9.03, 0.0], [0.0, 0.0, 26.0]], "added": ["O 4.37 1.78 12.25", "O 6.18 4.58 11.72", "O 1.27 0.09 11.44", "O 4.58 8.17 11.24", "O 8.92 3.51 11.15", "O 7.05 1.40 11.14", "O 3.82 4.19 11.03", "O 2.66 6.45 10.93", "O 0.27 5.99 10.92", "O 6.66 6.86 10.81", "O 2.02 2.33 10.64", "O 8.38 8.64 9.68", "O 6.79 3.47 9.17", "O 2.34 0.14 8.94", "O 0.29 1.98 8.64", "O 7.78 5.79 8.54"], "others": ["Hf 3.30 0.69 11.09", "Hf 5.44 2.83 10.96", "Hf 4.71 6.06 10.93", "Hf 1.79 4.48 10.81", "Hf 0.02 1.55 10.57", "Hf 7.64 5.00 10.41", "Hf 6.31 8.73 10.25", "Hf 1.16 7.56 10.07", "N 4.52 1.53 9.52", "N 5.28 5.50 8.89", "N 1.88 4.31 8.87", "N 4.46 6.44 8.85", "Hf 2.51 2.34 8.58", "N 6.12 8.53 8.20", "N 0.96 7.12 8.05", "Hf 7.98 7.68 7.66", "Hf 5.39 1.32 7.52", "N 4.18 3.21 7.52", "Hf 6.80 4.47 7.29", "Hf 1.54 5.34 7.22", "Hf 2.00 8.67 6.95", "N 3.81 4.24 6.89", "Hf 4.84 7.15 6.85", "Hf 8.98 2.17 6.70", "N 2.03 1.96 6.44", "N 6.84 2.37 6.39", "N 8.91 4.34 6.37", "N 9.00 0.02 6.34", "N 4.25 0.08 6.33", "N 4.82 4.92 6.32", "N 6.78 6.62 6.28", "N 2.72 6.81 6.23"]}, "notes_on_the_results": {"doubts": ["In r²SCAN+rVV10 the work function of the slab's held back has moved by -0.77 eV (25%), so the slab is thin for this layer."]}, "run_times": ["r²SCAN+rVV10 relaxation of the starting surface in our DFT code, with other functionals' single points (64 atoms): 7,246 s on 16 vCPUs (Intel Xeon).", "r²SCAN+rVV10 relaxations of a gas in our DFT code, with other functionals' single points, 7 runs (1 to 3 atoms): 29 to 1,340 s each on 8 vCPUs (AMD EPYC, AMD EPYC 9755, Intel Xeon).", "relaxations with the treatment undone, on the learned potential PET-MAD-S (1.6): 24 s on 32 vCPUs (AMD EPYC 9755).", "r²SCAN+rVV10 relaxations of the surfaces that products leave behind, in our DFT code, with other functionals' single points, 2 runs (63 to 78 atoms): 1,274 to 5,955 s each on 32 vCPUs (AMD EPYC, AMD EPYC 9755).", "basin hopping on the learned potentials PET-MAD-XS and PET-MAD-S (1.6), 2 runs (80 atoms): 1,800 to 2,114 s each on 16 vCPUs (AMD EPYC, Intel Xeon).", "random changes to structures, with no calculation: 5 s on 4 vCPUs (Intel Xeon).", "relaxations with a learned potential, and not DFT, 3 runs (80 atoms): 1 to 19 s each on one shared H100.", "r²SCAN+rVV10 relaxations of a coverage's candidates in our DFT code, with other functionals' single points, 3 runs (80 atoms): 1,759 to 3,920 s each on 32 vCPUs (AMD EPYC, AMD EPYC 9755)."]}